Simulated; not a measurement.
{"formula": "V3O4F2", "space_group": "P2_1", "property": "band gap", "method": {"name": "HSE06, without phonons or spin–orbit coupling", "program": "dft", "known_error": "In our tests on seven magnetic oxides of Ti or V, HSE06's gap was 0.9 to 2.2 eV wider than the measured one."}, "notes": ["HSE06 can hold up moments and open a false gap in a compound that is really a metal, as many with one d electron or a mixed valence are.", "Coordinates of k are in the reciprocal axes of the conventional cell.", "The remaining notes are on the crystal's structure and ground state.", "r²SCAN+U can choose the wrong magnetic order, or give one to a crystal that really has none."], "structure": {"cell": {"a": 5.512, "b": 4.57, "c": 7.583, "beta": 92.97}, "sites": [["V", "2a", 0.0823, 0, 0.3473], ["V", "2a", 0.2675, 0.539, 0.0054], ["V", "2a", 0.3929, 0.0452, 0.6891], ["O", "2a", 0.1207, 0.8288, 0.5741], ["O", "2a", 0.2113, 0.3213, 0.7734], ["O", "2a", 0.2908, 0.7121, 0.2354], ["O", "2a", 0.444, 0.8323, 0.8943], ["F", "2a", 0.0569, 0.2142, 0.1], ["F", "2a", 0.3914, 0.2278, 0.4417]], "relaxed_in": "r²SCAN+U (U = 1 eV on V)", "starting_structure": "a calculated one from the Materials Project"}, "values": {"band_gap_eV": 1.44, "gap_type": "direct", "valence_top_at": "zone-boundary point k = (0, 0, 0.5)", "conduction_bottom_at": "zone-boundary point k = (0, 0, 0.5)", "least_direct_gap_eV": 1.44, "sizes_of_the_largest_moments_within_atomic_spheres_μB": {"V": 1.49}}, "ground_state": {"method": "r²SCAN+U", "program": "dft", "energy_above_hull_meV_per_atom": 9, "band_gap_eV": 0.42, "magnetic_order": "ferromagnetic"}, "notes_on_the_results": {"notes": ["Both edges belong to the majority spin.", "The remaining notes are on the crystal's structure and ground state.", "Another structure of this formula, one from the Materials Project in space group Pmn2_1, lies 8 meV per atom below the crystal."]}, "run_times": {"this_property": ["HSE06 single point with band energies (18 atoms, 48 k-points, bands at 9 k-points, spin-polarised): 94 s on 16 vCPUs (AMD EPYC)."]}}